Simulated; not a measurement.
{"film": "amorphous In–Ga–Zn oxide (In:Ga:Zn = 1:3:2)", "defect": "one added H", "method": "Plane-wave PAW DFT in VASP 6.6.1, with the potentials In_d, Ga_d_GW, Zn, O and H, at 450 eV, in a periodic amorphous cell of about 72 metal atoms, made self-consistent at the one k-point (¼, ¼, ¼). Each run begins with a rough one in PBEsol, which in a charged cell gives a BRMIX warning, as it starts from neutral atoms. Every run is a single point at a structure that r²SCAN relaxed in our DFT code, in a cell that a learned potential had quenched. A defect's structure is a minimum from a search about one site. It needn't be the lowest there, nor its charge the stable one. The cell has one defect for about 100 O, and a uniform background cancels any charge. Its O are matched to the perfect film's by the least movement, which also names any vacant site, and a distance from the defect is from the nearest of that site and its H. The O K edge is the absorption of X-rays by one O's 1s electron, in the dipole approximation, as the mean of three polarisations. The cell is made self-consistent, without spin, with a whole 1s electron or half of one taken from that O and from the cell, in the meta-GGA r²SCAN or LAK. With that density held, the empty levels are found at four special k-points. A line's energy is its level, plus the cost in total energy of the whole hole in the same functional, plus one constant for each method, which puts crystalline ZnO's highest peak at 537.6 eV, the median of seven published spectra, which span 1.1 eV. Lines are Gaussians, 1 eV wide at half height, and there are no vibrations or excitations of a second electron. Everything is for 528 to 548 eV. The edge is where the cross-section first reaches 0.25 Mb, the mean energy is weighted by it, and a peak is a maximum that stands out by 3% of the highest. An initial-state shift is the depth of r²SCAN's 1s level with no hole, less the mean in the perfect cell. For that, the levels of the half of the atoms that lie furthest from the defect are aligned with the perfect cell's. The O is the hydroxyl's, or at a vacancy the one within 4 Å whose level the vacancy changes most, up or down. It's compared with the O at the same site of the perfect film. A film's spectrum would be the mean over all its O. The initial-state shifts aren't corrected for the charged defect's periodic images or background. In, Ga and Zn count as bonded to O within 2.65, 2.35 and 2.5 Å, and to H within 2.45, 2.2 and 2.25, and H to O within 1.3.", "film's_making": "The film is modelled by 8 cubic, periodic and stoichiometric cells of 168 atoms, with no surface and no hydrogen of their own. A learned potential cooled each from a melt, at 10 K/ps from 1,900 to 700 K, at no pressure. r²SCAN relaxed the cells to zero pressure, though a cube keeps a shear stress of about 1 GPa, and aged them: it put a vacancy (neutral, and +2) or a proton at each O, or a hydride beside each metal atom, relaxed, undid that and relaxed again, and kept any form that was over 0.04 eV lower with no O–O or metal–metal bond. A wider search can still find lower ones. A sputtered or ALD film isn't made so, and its structure may differ.", "known_errors": "At three sites in r²SCAN with a whole hole, a 3×3×3 mesh in place of the four k-points changed the cross-section by 1% on average, and moved the edge and peaks by at most 0.1 eV, though a faint peak can come or go. No larger cell was tried, and no second code has repeated a spectrum.", "lab_check": "Six measured peaks of crystalline β-Ga₂O₃, In₂O₃ and Mg(OH)₂ were compared with our nearest ones. On the scale that we had fixed beforehand, from the highest peaks of ZnO and MgO, r²SCAN's with a whole hole were 1.0 eV off on average, or 30% of the peaks' spacing, which misses our bar of 15%. That matched different peaks of MgO, so after seeing the spectra we set the scale here on ZnO alone. On it the miss is 0.5 eV (15%) with a whole hole in either functional, which is no fresh test. Half a hole does as well on the oxides, but gives no separate first peak in the hydroxide. The heights weren't checked, and we found no measured spectrum of a film like these or of a defect.", "series": "O K edges: added H atoms in amorphous In–Ga–Zn oxide (In:Ga:Zn = 1:3:2)", "cell": {"name": "cell 1, site 116", "atoms_with_no_defect": "In12 Ga36 Zn24 O96", "side_Å": 12.82, "film's_density_g/cm³": 5.48}, "charge": "+1", "hydrogen_is": "a hydroxyl", "atoms_within_4_Å_of_the_defect_or_described_below,_by_their_numbers_in_this_cell,_xyz_in_Å": "H 168: 0.00 0.00 0.00; O 137: 0.40 0.83 0.38; O 106: -1.01 -1.26 -0.10; Zn 59: -2.38 0.06 -0.03; Ga 21: 1.79 0.56 1.55; O 103: -0.14 1.20 -2.22; In 4: 1.38 2.12 -1.05; Zn 58: -0.90 -2.34 -1.75; In 1: -0.91 -2.51 1.54; O 98: 2.06 -1.12 2.13; O 141: -2.70 1.55 -1.08; Ga 12: 0.87 0.05 -3.23; O 164: 3.01 1.59 0.57; O 142: 2.37 0.82 -2.47; O 116: 1.35 1.86 2.77; O 105: -0.10 -1.53 -3.31; Ga 24: -1.79 1.83 -2.64; O 151: -3.55 -0.30 1.47", "O": "atom 137", "is": "a hydroxyl's O", "neighbours_(and_how_many_O_each_metal_has)": "Ga at 1.84 Å (4 O), In at 2.17 Å (6 O); H at 0.997 Å", "from_the_defect_Å": 1.0, "in_the_perfect_film": "Ga at 1.81 Å (4 O), Zn at 2.01 Å (4 O), In at 2.17 Å (6 O)", "moved_from_there_Å": 0.59, "initial-state_shift_in_r²SCAN_eV": 0.55, "of_which_the_change_from_the_perfect_film_eV": 0.81, "absorption_in_the_perfect_film": {"cross-section_in_Mb_at_every_0.5_eV_from_528_eV": {"r²SCAN, whole hole": "0.00 0.00 0.00 0.00 0.01 0.05 0.14 0.32 0.59 0.91 1.03 0.87 0.77 0.63 0.48 0.51 0.56 0.55 0.53 0.53 0.49 0.45 0.54 0.69 0.81 0.82 0.73 0.61 0.50 0.48 0.52 0.51 0.46 0.40 0.35 0.35 0.38 0.40 0.43 0.44 0.47", "r²SCAN, half a hole": "0.00 0.00 0.00 0.00 0.02 0.06 0.16 0.32 0.56 0.83 0.97 1.00 0.95 0.74 0.63 0.68 0.70 0.67 0.62 0.56 0.48 0.47 0.57 0.70 0.87 1.00 0.93 0.75 0.65 0.66 0.67 0.63 0.57 0.48 0.43 0.42 0.43 0.46 0.49 0.54 0.56", "LAK, whole hole": "0.00 0.00 0.00 0.00 0.01 0.06 0.16 0.36 0.65 0.97 1.01 0.84 0.73 0.57 0.45 0.50 0.53 0.50 0.50 0.50 0.46 0.43 0.53 0.68 0.79 0.78 0.69 0.59 0.50 0.49 0.52 0.51 0.44 0.38 0.33 0.35 0.38 0.39 0.42 0.44 0.46"}, "peaks_in_eV_(and_Mb)": {"r²SCAN, whole hole": "532.9 (1.03), 536.0 (0.56), 540.3 (0.83), 543.2 (0.52)", "r²SCAN, half a hole": "533.6 (1.00), 535.9 (0.70), 540.6 (1.01)", "LAK, whole hole": "532.8 (1.04), 535.9 (0.53), 540.2 (0.80), 543.1 (0.52)"}, "edge_eV": {"r²SCAN, whole hole": 531.35, "r²SCAN, half a hole": 531.31, "LAK, whole hole": 531.27}, "mean_energy_eV": {"r²SCAN, whole hole": 538.78, "r²SCAN, half a hole": 539.01, "LAK, whole hole": 538.73}}, "absorption_with_the_defect": {"cross-section_in_Mb_at_every_0.5_eV_from_528_eV": {"r²SCAN, whole hole": "0.00 0.00 0.00 0.00 0.00 0.00 0.00 0.00 0.02 0.08 0.22 0.39 0.56 0.66 0.66 0.69 0.62 0.52 0.56 0.65 0.80 0.98 1.16 1.31 1.33 1.24 1.01 0.74 0.59 0.51 0.41 0.37 0.43 0.49 0.47 0.42 0.41 0.40 0.35 0.32 0.32", "r²SCAN, half a hole": "0.00 0.00 0.00 0.00 0.00 0.00 0.00 0.01 0.04 0.11 0.22 0.37 0.48 0.55 0.65 0.68 0.54 0.48 0.51 0.55 0.69 0.74 0.70 0.72 0.86 1.28 1.73 1.63 1.18 0.79 0.58 0.55 0.63 0.68 0.62 0.57 0.57 0.50 0.43 0.40 0.39", "LAK, whole hole": "0.00 0.00 0.00 0.00 0.00 0.00 0.00 0.00 0.02 0.08 0.22 0.40 0.58 0.70 0.70 0.71 0.59 0.47 0.51 0.61 0.77 0.95 1.11 1.26 1.29 1.19 0.97 0.73 0.59 0.51 0.42 0.38 0.43 0.48 0.47 0.41 0.40 0.39 0.35 0.32 0.31"}, "peaks_in_eV_(and_Mb)": {"r²SCAN, whole hole": "535.5 (0.69), 539.8 (1.34), 544.6 (0.49)", "r²SCAN, half a hole": "535.3 (0.69), 541.1 (1.77), 544.4 (0.68)", "LAK, whole hole": "535.3 (0.71), 539.8 (1.30), 544.6 (0.48)"}, "edge_eV": {"r²SCAN, whole hole": 533.09, "r²SCAN, half a hole": 533.09, "LAK, whole hole": 533.1}, "mean_energy_eV": {"r²SCAN, whole hole": 539.83, "r²SCAN, half a hole": 540.53, "LAK, whole hole": 539.82}}, "change_from_the_perfect_film_eV": {"edge": {"r²SCAN, whole hole": 1.74, "r²SCAN, half a hole": 1.79, "LAK, whole hole": 1.83}, "mean energy": {"r²SCAN, whole hole": 1.05, "r²SCAN, half a hole": 1.52, "LAK, whole hole": 1.09}}, "run_times": ["r²SCAN ground state, with core levels and field gradients, in VASP, 2 runs (168 to 169 atoms): 724 to 764 s each on 16 vCPUs (AMD EPYC, Intel Xeon).", "r²SCAN single point with a core hole, and its absorption at that density, in VASP, 2 runs (168 to 169 atoms): 2,222 to 3,649 s each on 16 vCPUs (AMD EPYC).", "r²SCAN single point with half a core hole, and its absorption at that density, in VASP, 2 runs (168 to 169 atoms): 1,390 to 1,594 s each on 16 vCPUs (Intel Xeon).", "LAK single point with a core hole, and its absorption at that density, in VASP, 2 runs (168 to 169 atoms): 1,978 to 2,963 s each on 16 vCPUs (AMD EPYC, Intel Xeon).", "LAK ground state, with core levels and field gradients, in VASP, 2 runs (168 to 169 atoms): 886 to 1,149 s each on 16 vCPUs (AMD EPYC)."]}